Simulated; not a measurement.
{"molecule": "W(OH)", "what": "How hydroxotungsten ionises, takes up an electron and breaks into ions, in the gas", "formula": "HOW", "ligands": {"OH": "hydroxo"}, "about": "Each species is calculated as one molecule in vacuum, in its lowest form found. Molecules are chosen to fill series, and some have never been made.", "series": ["The ions of M(OH), in the gas", "The ions of WX, in the gas", "The ions of WOₙ(OH), in the gas", "The ions of WFₙ(OH), in the gas", "The ions of WClₙ(OH), in the gas", "The ions of W(OH)ₙ, in the gas", "Ions by the loss of OH from M(OH), in the gas", "Ions by the loss of X from WX, in the gas", "Ions by the loss of OH from WOₙ(OH), in the gas", "Ions by the loss of OH from WFₙ(OH), in the gas", "Ions by the loss of OH from WClₙ(OH), in the gas", "Ions by the loss of OH from W(OH)ₙ, in the gas"], "method": {"program": "PySCF 2.15.1, with density fitting. Our own code converges most of its orbitals, by direct minimisation, moves the atoms, and does some of its sums in a faster order.", "structures": "Relaxed in ωB97X-D3(BJ) and def2-TZVP (def2-SVP on C and H past 12 atoms), with core potentials beyond Kr, and with diffuse s and p functions for an anion. Differences of its forces gave the harmonic vibrations. Hirshfeld's charges and spins rest on spherical, spin-restricted Hartree–Fock atoms in their ground configurations, with fractional fillings.", "search": "A neutral's shapes, conformers and spins were searched with the learned potential OrbMol-v2, and then with DFT. Each ion was relaxed in its likely spins, first in def2-SVP, from the neutral's structure, from forms that the potential proposed and, with up to 8 atoms, from stretched and bent ones. It's the lowest form that any start reached, even if its bonds changed. Other isomers weren't searched for, and may lie lower.", "energies": "Differences of single points on those structures, with all electrons and scalar relativity (X2C), in x2c-TZVPPall with diffuse s, p and d functions (on H, x2c-TZVPall with a diffuse s). Each electronic state is the lowest found in ωB97X-D3(BJ), and the other methods start from it. Open shells are unrestricted, and so is a singlet where that was found to lower it. The main method is ωB97M-V, whose VV10 term is added after convergence, and B2GP-PLYP is a double hybrid. Each species has the spin that is lowest in ωB97M-V, unless all three other functionals put another lower. PBE0, and r²SCAN more so, tend to spread a hole or an extra electron too widely, which makes such ions too stable. An anion counts only if it holds its electron, in ωB97M-V and at its own structure, since the energy of one that doesn't depends on the basis.", "CCSD(T)": "On BHandHLYP's determinant of the same state, in x2c-QZVPPall with diffuse s to f functions (on H, x2c-TZVPPall with diffuse s and p). The empty orbitals are cut to the natural ones with fillings over about 10⁻⁴, and MP2 adds the rest. The valence is correlated, with the outer core of groups 1 to 12 and the filled d shell of groups 13 and 14. It isn't extrapolated to a complete basis.", "shared_terms": "Every method's value includes the same spin–orbit shift, from two-component X2C with Boettger's screening, in a split-valence basis, with 30% exact and 70% non-collinear Slater exchange, whose spin part is scaled where a transition metal's spin would otherwise change. In tests that scaling itself lowered a state by up to 0.14 eV (2% of an ionisation energy), and which states had it isn't recorded. The shift can also miss much of a degenerate level's lowering, which matters most in small radicals of heavy metals. Adiabatic values and thresholds are for 0 K, with the same unscaled zero-point energies. Vertical ones have none. An affinity is positive where the anion lies below the neutral.", "neutrals_whose_search_was_refined_in_PBE0-D3(BJ)_in_dft": ["OH"]}, "checks_against_measurements": ["On 24 measured vertical ionisation energies of transition metals' compounds (d⁰ and d¹⁰ halides and oxides, metallocenes and two carbonyls), ωB97M-V is off by a mean of 0.22 eV (2.3%), which passes the limit of 5% that was set beforehand, as do its trends. It had no case like this one, so this counts as unchecked.", "On 23 measured adiabatic ionisation energies of transition metals' compounds (small oxides, carbonyls, Cp compounds and three monofluorides), ωB97M-V is off by a mean of 0.22 eV (2.9%), which passes the limit of 5% that was set beforehand, as do its trends. It had no case like this one, so this counts as unchecked.", "On 36 measured adiabatic electron affinities of transition metals' compounds (mostly oxides and carbonyls, with only two halides), ωB97M-V is off by a mean of 0.20 eV (9.8%), which passes the limit of 12% that was set beforehand, as do its trends. It had no case like this one, so this counts as unchecked.", "On 14 measured vertical detachment energies (two thirds of them of metal halides' closed-shell anions), ωB97M-V is off by a mean of 0.13 eV (2.7%), but that is too few to judge. It gave no value for 1 more. Its mean signed error is -2.0%, and its largest is 0.22 eV. Its differences between related molecules are 17% off, and 5 of the 5 that are clearly not zero have the right sign. The other methods' mean errors are PBE0-D3(BJ) 11.1% on 14, r²SCAN-D4 15.0% on 14, B2GP-PLYP-D3(BJ) 5.4% on 14, CCSD(T) 1.2% on 14.", "On 16 measured thresholds of dissociative ionisation (of halomethanes, three hydrides and three carbonyls), ωB97M-V is off by a mean of 0.25 eV (2.1%), which passes the limit of 3% that was set beforehand, as do its trends. It had no case like this one, so this counts as unchecked.", "Vertical affinities and the other thresholds have no check of their own."], "check_of_the_search": "120 of these molecules, of up to 25 atoms, were drawn at random and calculated again from other starts, with twice the search. Of 63 main-group ones, 59 kept their ionisation energies and adiabatic affinity within 0.05 eV (about 0.5% of an ionisation energy), and in 1 a value changed by over 0.2 eV or only one search found the ion. Of 57 with a transition metal, 54 kept their ionisation energies and adiabatic affinity within 0.05 eV (about 0.5% of an ionisation energy), and in none a value changed by over 0.2 eV or only one search found the ion.", "check_in_a_second_code": "Psi4 1.11 repeated ωB97M-V's single points for 56 small molecules drawn at random, from its own first guess and with no search for the electronic state. Of 99 adiabatic ionisation energies and affinities, 88 agree within 0.02 eV (about 0.2% of an ionisation energy, or 1% of an affinity), and 9 differ by over 0.1 eV. In 8 of those Psi4's total energies are the higher, as they would be if it stopped in a higher state. The median difference is 0.3 meV. ", "doubts": ["Some of these results are doubtful; see the notes after them."], "ionisation": {"vertical_ionisation_energy": {"eV": {"ωB97M-V": 7.56, "PBE0-D3(BJ)": 7.21, "r²SCAN-D4": 7.08, "B2GP-PLYP-D3(BJ)": 7.4, "CCSD(T)": 7.47}, "agreement": "They agree on its sign, and span 0.48 eV (6% of ωB97M-V's).", "of_which_eV": {"spin–orbit": 0.23}}, "adiabatic_ionisation_energy": {"eV": {"ωB97M-V": 7.5, "PBE0-D3(BJ)": 7.15, "r²SCAN-D4": 7.03, "B2GP-PLYP-D3(BJ)": 7.35, "CCSD(T)": 7.43}, "agreement": "They agree on its sign, and span 0.47 eV (6% of ωB97M-V's).", "of_which_eV": {"zero-point": 0.0, "spin–orbit": 0.22}}, "the_ion's_relaxation_from_the_neutral's_structure_in_ωB97M-V_eV": -0.05, "the_orbital_that_is_emptied_in_ωB97M-V": {"percent_on": {"W 6s": 85, "W 5d": 12}, "rms_radius_Å": 1.9, "without_that_electron_it_is_a": "quintet"}}, "attachment": {"vertical_electron_affinity": {"eV": {"ωB97M-V": 0.7, "PBE0-D3(BJ)": 0.85, "r²SCAN-D4": 0.93, "B2GP-PLYP-D3(BJ)": 0.66, "CCSD(T)": 0.76}, "agreement": "They agree on its sign, and span 0.27 eV (39% of ωB97M-V's).", "of_which_eV": {"spin–orbit": -0.2}}, "adiabatic_electron_affinity": {"eV": {"ωB97M-V": 0.83, "PBE0-D3(BJ)": 0.93, "r²SCAN-D4": 1.01, "B2GP-PLYP-D3(BJ)": 0.79, "CCSD(T)": 0.91}, "agreement": "They agree on its sign, and span 0.22 eV (27% of ωB97M-V's).", "of_which_eV": {"zero-point": 0.01, "spin–orbit": -0.23}}, "anion's_vertical_detachment_energy": {"eV": {"ωB97M-V": 1.21, "PBE0-D3(BJ)": 0.91, "r²SCAN-D4": 0.85, "B2GP-PLYP-D3(BJ)": 1.09, "CCSD(T)": 1.21}, "agreement": "They agree on its sign, and span 0.36 eV (30% of ωB97M-V's).", "of_which_eV": {"spin–orbit": 0.04}}, "the_ion's_relaxation_from_the_neutral's_structure_in_ωB97M-V_eV": -0.14, "the_extra_electron's_orbital_in_the_relaxed_anion_in_ωB97M-V": {"percent_on": {"W 6s": 81, "W 5d": 6, "beyond the free atoms' filled and partly filled shells": 12}, "rms_radius_Å": 2.4, "without_that_electron_it_is_a": "sextet"}}, "breaking": {"a_threshold_is": "The least energy that an electron has to bring, for two parts at rest in their lowest forms. An ion can appear later than that, since no barrier or rate of breaking is calculated, and attachment happens only at the molecule's resonances, which aren't calculated either. A negative threshold means that the step gives out energy. To break a bond into neutrals or an ion pair, an electron usually has to excite the molecule first, which can take several eV more than the energy given. Only the breaks that are listed were calculated, and another, such as one within a ligand or the loss of H2 or HX, may need less.", "breaks": [{"parts": [{"species": "W", "name": "tungsten atom", "spins": {"W": "septet", "W⁺": "sextet", "W⁻": "sextet"}, "in_ωB97M-V_eV": {"adiabatic ionisation energy": 7.57, "adiabatic electron affinity": 1.06}}, {"species": "OH", "name": "hydroxyl radical", "spins": {"OH": "doublet", "OH⁺": "triplet", "OH⁻": "singlet"}, "in_ωB97M-V_eV": {"adiabatic ionisation energy": 12.98, "adiabatic electron affinity": 1.7}}], "thresholds": [{"bond dissociation energy at 0 K": "W(OH) → W + OH", "eV": {"ωB97M-V": 4.66, "PBE0-D3(BJ)": 4.08, "r²SCAN-D4": 4.02, "B2GP-PLYP-D3(BJ)": 4.64, "CCSD(T)": 4.48}, "agreement": "They agree on its sign, and span 0.64 eV (14% of ωB97M-V's).", "of_which_eV": {"zero-point": -0.09, "spin–orbit": 0.36}}, {"dissociative ionisation": "e⁻ + W(OH) → W⁺ + OH + 2 e⁻", "eV": {"ωB97M-V": 12.23, "PBE0-D3(BJ)": 11.89, "r²SCAN-D4": 11.94, "B2GP-PLYP-D3(BJ)": 12.16, "CCSD(T)": 12.12}, "agreement": "They agree on its sign, and span 0.34 eV (3% of ωB97M-V's).", "of_which_eV": {"zero-point": -0.09, "spin–orbit": 0.06}, "dissociation_energy_of_W(OH)⁺_into_these_in_ωB97M-V_eV": 4.73}, {"dissociative ionisation": "e⁻ + W(OH) → W + OH⁺ + 2 e⁻", "eV": {"ωB97M-V": 17.63, "PBE0-D3(BJ)": 17.03, "r²SCAN-D4": 17.02, "B2GP-PLYP-D3(BJ)": 17.57, "CCSD(T)": 17.4}, "agreement": "They agree on its sign, and span 0.61 eV (3% of ωB97M-V's).", "of_which_eV": {"zero-point": -0.13, "spin–orbit": 0.36}, "dissociation_energy_of_W(OH)⁺_into_these_in_ωB97M-V_eV": 10.13}, {"dissociative attachment": "e⁻ + W(OH) → W⁻ + OH", "eV": {"ωB97M-V": 3.59, "PBE0-D3(BJ)": 3.32, "r²SCAN-D4": 3.33, "B2GP-PLYP-D3(BJ)": 3.63, "CCSD(T)": 3.38}, "agreement": "They agree on its sign, and span 0.31 eV (9% of ωB97M-V's).", "of_which_eV": {"zero-point": -0.09, "spin–orbit": 0.34}, "dissociation_energy_of_W(OH)⁻_into_these_in_ωB97M-V_eV": 4.42}, {"dissociative attachment": "e⁻ + W(OH) → W + OH⁻", "eV": {"ωB97M-V": 2.95, "PBE0-D3(BJ)": 2.5, "r²SCAN-D4": 2.41, "B2GP-PLYP-D3(BJ)": 2.9, "CCSD(T)": 2.7}, "agreement": "They agree on its sign, and span 0.54 eV (18% of ωB97M-V's).", "of_which_eV": {"zero-point": -0.09, "spin–orbit": 0.36}, "dissociation_energy_of_W(OH)⁻_into_these_in_ωB97M-V_eV": 3.78}, {"ion pair": "e⁻ + W(OH) → W⁺ + OH⁻ + e⁻", "eV": {"ωB97M-V": 10.52, "PBE0-D3(BJ)": 10.31, "r²SCAN-D4": 10.33, "B2GP-PLYP-D3(BJ)": 10.42, "CCSD(T)": 10.34}, "agreement": "They agree on its sign, and span 0.21 eV (2% of ωB97M-V's).", "of_which_eV": {"zero-point": -0.09, "spin–orbit": 0.06}}]}], "notes": ["In ωB97M-V the lowest dissociative ionisation here is e⁻ + W(OH) → W⁺ + OH + 2 e⁻, at 12.23 eV. It's the lowest in the other methods too.", "In ωB97M-V the lowest dissociative attachment here is e⁻ + W(OH) → W + OH⁻, at 2.95 eV. It's the lowest in the other methods too."]}, "structures": [{"species": "W(OH)", "spin": "quartet", "⟨S²⟩_in_ωB97M-V": 3.8, "spins_relaxed": ["doublet", "quartet", "sextet"], "electronic_energies_of_other_low_spins_over_this_one_eV": {"sextet": {"ωB97M-V": 0.09, "PBE0-D3(BJ)": -0.32, "r²SCAN-D4": -0.45, "B2GP-PLYP-D3(BJ)": 0.02}}, "starts_relaxed": {"by the learned potential": 30, "by DFT": 15}, "in_ωB97X-D3(BJ)": {"parts": [{"part": "W", "count": 1, "Hirshfeld_charge_e": 0.1, "Hirshfeld_spin": 2.94}, {"part": "OH", "count": 1, "distances_Å": {"W–O": 1.842}, "Hirshfeld_charge_e": -0.1, "Hirshfeld_spin": 0.05}], "zero_point_energy_eV": 0.325, "harmonic_wavenumbers_cm⁻¹": "706 764 3775", "atoms_Å": "W 0.000 0.000 0.000; O 0.652 -0.273 1.701; H 1.281 -0.995 1.842"}}, {"species": "W(OH)⁺", "spin": "quintet", "⟨S²⟩_in_ωB97M-V": 6.01, "spins_relaxed": ["singlet", "triplet", "quintet"], "starts_relaxed": {"by the learned potential": 32, "by DFT": 11}, "in_ωB97X-D3(BJ)": {"parts": [{"part": "W", "count": 1, "Hirshfeld_charge_e": 0.96, "Hirshfeld_spin": 3.93}, {"part": "OH", "count": 1, "distances_Å": {"W–O": 1.806}, "Hirshfeld_charge_e": 0.04, "Hirshfeld_spin": 0.07}], "zero_point_energy_eV": 0.325, "harmonic_wavenumbers_cm⁻¹": "677 831 3737", "atoms_Å": "W 0.000 0.000 0.000; O 0.683 -0.332 1.639; H 1.344 -0.991 1.910"}}, {"species": "W(OH)⁻", "spin": "quintet", "⟨S²⟩_in_ωB97M-V": 6.06, "spins_relaxed": ["singlet", "triplet", "quintet", "septet"], "starts_relaxed": {"by the learned potential": 56, "by DFT": 11}, "in_ωB97X-D3(BJ)": {"parts": [{"part": "W", "count": 1, "Hirshfeld_charge_e": -0.67, "Hirshfeld_spin": 3.9}, {"part": "OH", "count": 1, "distances_Å": {"W–O": 1.971}, "Hirshfeld_charge_e": -0.33, "Hirshfeld_spin": 0.1}], "zero_point_energy_eV": 0.311, "harmonic_wavenumbers_cm⁻¹": "554 673 3797", "atoms_Å": "W 0.000 0.000 0.000; O 0.701 -0.285 1.820; H 1.285 -1.052 1.870"}}], "notes_on_the_results": {"doubts": ["The spin–orbit shift, which is only rough for a transition metal's ions, is 0.36 eV for e⁻ + W(OH) → W + OH⁻ (and over 0.3 eV for 3 more thresholds).", "The methods disagree on the spin of W(OH): the sextet is lower in PBE0-D3(BJ) and r²SCAN-D4, by up to 0.45 eV. The relaxed W(OH) is taken as the quartet in every method.", "The quintet of W lies too close to its septet to be sure of its spin.", "In PBE0-D3(BJ) and r²SCAN-D4 the adiabatic affinity is above the vertical detachment energy, by up to 0.41 eV in electronic energy, which a method's own lowest structures and states couldn't give. These are single points on ωB97X-D3(BJ)'s, so at least one of the two values is poor there."]}, "run_times": ["search over shapes, conformers and spins, with the learned potential OrbMol-v2 (3 atoms): 12 s on 4 vCPUs (AMD EPYC).", "ωB97X-D3(BJ) relaxations of a neutral species, with its vibrations, and its single points in four functionals and with spin–orbit coupling, and its ions at that structure, its Hartree–Fock orbitals and its dipole in small fields, in PySCF, 3 runs (1 to 3 atoms): 21 to 410 s each on 4 vCPUs (AMD EPYC).", "CCSD(T) in a quadruple-zeta basis, in PySCF, 3 runs (3 atoms): 116 to 183 s each on 8 vCPUs (AMD EPYC).", "search over the ions' shapes, conformers and spins, with the learned potential OrbMol-v2 (3 atoms): 20 s on 4 vCPUs (AMD EPYC).", "ωB97X-D3(BJ) relaxations of a cation, with its vibrations, and its single points in four functionals and with spin–orbit coupling, in PySCF, 3 runs (1 to 3 atoms): 16 to 205 s each on 4 vCPUs (AMD EPYC, Intel Xeon).", "ωB97X-D3(BJ) relaxations of an anion, with its vibrations, and its single points in four functionals and with spin–orbit coupling, in PySCF, 3 runs (1 to 3 atoms): 16 to 273 s each on 4 vCPUs (AMD EPYC, Intel Xeon).", "CCSD(T) in a quadruple-zeta basis, in PySCF, 6 runs (1 to 2 atoms): 8 to 64 s each on 4 vCPUs (AMD EPYC)."]}